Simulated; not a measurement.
{"formula": "Ho(SeO3)F", "space_group": "P2_1/c", "property": "phonon spectrum", "method": {"name": "harmonic phonons by finite displacements in r²SCAN", "program": "Our DFT code for the forces and phonopy 4.13 for the interpolation, with our own scripts for the force constants and sums", "known_error": "In our tests of r²SCAN on insulators without moments, the highest optical frequency at Γ, without any longitudinal shift, was typically 1.3% from the measured one (91 crystals) and the entropy at 298 K 1.2% (62), with nine in ten within about 6 and 4%, but one soft polar mode was 30% too low."}, "notes": ["The force constants are from frozen waves at 8 distinct wavevectors, on a superlattice that is at least 13 Å across.", "The LO–TO splitting is from Born charges and ε∞ found by perturbation theory in our DFT code with r²SCAN.", "The optical frequencies at Γ are without the shift of the longitudinal modes.", "The sums over the modes are given whether or not the crystal survives to each temperature, and leave out anharmonicity and thermal expansion.", "The sums also lack the part of the 4f electrons that are held in the core.", "An instability between the calculated wavevectors could be missed, as could a weak one to a uniform strain.", "The Debye temperature is that of a Debye spectrum with the same mean frequency, and can lie far from the usual one, which rests on the sound waves.", "The dispersion's lines are in the reciprocal axes of the conventional cell, and run from Γ up to the wave that doubles the primitive cell. A point with * is interpolated, which is least sure for the lowest branches, and can make a real mode imaginary. At ζ = 0 the longitudinal modes have their shift for that direction.", "Wavevectors q are in the reciprocal axes of the conventional cell.", "Our tests of these vibrations against measurement had no crystal with a partly filled 4f shell in the core.", "The remaining notes are on the crystal's structure and ground state.", "Ho is calculated as trivalent, with its 4f electrons held in the core, so their moment and levels are left out. Its PAW file is pslibrary's, regenerated with an added f projector that was set by agreement with VASP.", "The gap in r²SCAN is usually too narrow, but the 4f levels that are left out, above all Pr's and Tb's, can really lie inside a wide gap, and make the real one narrower still."], "caution": "The crystal's structure or ground state is in some doubt; see the notes after the results.", "structure": {"cell": {"a": 6.551, "b": 6.869, "c": 7.139, "beta": 98.76}, "sites": [["Ho", "4e", 0.1386, 0.141, 0.3241], ["Se", "4e", 0.353, 0.6183, 0.2898], ["O", "4e", 0.1755, 0.0322, 0.649], ["O", "4e", 0.178, 0.6943, 0.7803], ["O", "4e", 0.4854, 0.1849, 0.3606], ["F", "4e", 0.1649, 0.1169, 0.0247]], "relaxed_in": "r²SCAN", "starting_structure": "a calculated one from the Materials Project"}, "values": {"has_imaginary_modes": false, "highest_frequency_cm-1": 875, "optical_frequencies_at_gamma_cm-1": [61, 73, 90, 98, 104, 108, 108, 114, 116, 119, 122, 122, 130, 134, 140, 148, 150, 165, 174, 177, 178, 189, 198, 204, 206, 209, 215, 217, 227, 241, 245, 256, 264, 274, 274, 283, 284, 311, 322, 334, 340, 351, 360, 375, 382, 399, 402, 429, 434, 445, 448, 473, 474, 478, 479, 485, 488, 640, 646, 679, 681, 739, 745, 747, 758, 817, 822, 822, 841], "highest_longitudinal_frequency_at_gamma_cm-1": 875, "frequencies_at_zone_boundary_cm-1": {"q = (1/2, 0, 0)": [39, 52, 53, 86, 86, 98, 105, 105, 112, 115, 115, 116, 120, 129, 131, 139, 140, 142, 143, 165, 168, 172, 174, 185, 195, 196, 199, 214, 215, 221, 222, 222, 239, 260, 260, 266, 271, 280, 290, 295, 315, 325, 334, 350, 354, 362, 364, 370, 398, 406, 432, 434, 443, 452, 458, 458, 472, 491, 513, 519, 635, 651, 672, 691, 729, 754, 766, 810, 820, 824, 846, 855], "q = (0, 0, 1/2)": [45, 45, 60, 60, 90, 90, 95, 95, 107, 107, 116, 116, 124, 124, 129, 129, 140, 140, 150, 150, 160, 160, 176, 176, 198, 198, 203, 203, 211, 211, 221, 221, 247, 247, 265, 265, 278, 278, 281, 281, 325, 325, 329, 329, 356, 356, 380, 380, 421, 421, 431, 431, 459, 459, 477, 477, 480, 480, 495, 495, 645, 645, 690, 690, 745, 745, 749, 749, 821, 821, 840, 840], "q = (0, 1/2, 0)": [57, 57, 63, 63, 78, 78, 90, 90, 107, 107, 116, 116, 125, 125, 133, 133, 148, 148, 150, 150, 166, 166, 182, 182, 190, 190, 207, 207, 218, 218, 220, 220, 236, 236, 251, 251, 280, 280, 285, 285, 322, 322, 351, 351, 368, 368, 371, 371, 407, 407, 422, 422, 448, 448, 475, 475, 478, 478, 495, 495, 664, 664, 700, 700, 747, 747, 752, 752, 820, 820, 839, 839], "q = (1/2, 0, 1/2)": [62, 62, 80, 80, 95, 95, 103, 103, 110, 110, 113, 113, 131, 131, 137, 137, 142, 142, 154, 154, 161, 161, 182, 182, 193, 193, 206, 206, 208, 208, 221, 221, 247, 247, 269, 269, 281, 281, 290, 290, 325, 325, 338, 338, 360, 360, 368, 368, 417, 417, 428, 428, 448, 448, 459, 459, 479, 479, 516, 516, 642, 642, 686, 686, 735, 735, 792, 792, 820, 820, 849, 849], "q = (1/2, 1/2, 0)": [63, 63, 86, 86, 90, 90, 93, 93, 105, 105, 122, 122, 126, 126, 135, 135, 156, 156, 160, 160, 166, 166, 182, 182, 193, 193, 203, 203, 209, 209, 230, 230, 245, 245, 261, 261, 278, 278, 287, 287, 326, 326, 344, 344, 365, 365, 377, 377, 408, 408, 422, 422, 446, 446, 463, 463, 478, 478, 509, 509, 654, 654, 669, 669, 747, 747, 784, 784, 826, 826, 845, 845], "q = (0, 1/2, 1/2)": [70, 70, 71, 71, 78, 78, 90, 90, 115, 115, 118, 118, 122, 122, 132, 132, 143, 143, 148, 148, 152, 152, 179, 179, 199, 199, 205, 205, 217, 217, 218, 218, 241, 241, 244, 244, 279, 279, 288, 288, 334, 334, 348, 348, 361, 361, 373, 373, 415, 415, 427, 427, 455, 455, 468, 468, 479, 479, 486, 486, 675, 675, 686, 686, 739, 739, 753, 753, 823, 823, 838, 838], "q = (1/2, 1/2, 1/2)": [76, 76, 84, 84, 97, 97, 100, 100, 108, 108, 114, 114, 130, 130, 133, 133, 141, 141, 159, 159, 168, 168, 185, 185, 191, 191, 194, 194, 219, 219, 223, 223, 248, 248, 256, 256, 276, 276, 292, 292, 336, 336, 348, 348, 363, 363, 370, 370, 412, 412, 424, 424, 446, 446, 460, 460, 488, 488, 497, 497, 651, 651, 674, 674, 761, 761, 766, 766, 827, 827, 845, 845]}, "dispersion_cm-1": {"(ζ, 0, 0)": {"ζ = 0": [0, 0, 0, 61, 73, 90, 98, 104, 108, 108, 115, 116, 121, 122, 122, 130, 140, 140, 149, 150, 165, 174, 177, 180, 189, 198, 204, 206, 209, 217, 227, 238, 241, 256, 264, 269, 274, 274, 283, 296, 318, 322, 334, 340, 351, 360, 377, 382, 401, 402, 429, 434, 448, 454, 473, 474, 479, 485, 488, 523, 640, 646, 680, 681, 739, 747, 758, 798, 822, 822, 841, 855], "ζ = 1/4*": [28, 29, 64, 75, 77, 94, 100, 100, 110, 112, 116, 119, 120, 121, 130, 133, 136, 138, 150, 156, 164, 166, 179, 184, 191, 199, 203, 207, 211, 220, 229, 233, 238, 262, 264, 269, 270, 277, 283, 295, 315, 324, 334, 345, 351, 360, 372, 378, 399, 404, 431, 433, 449, 453, 457, 466, 476, 488, 507, 521, 637, 649, 677, 686, 732, 756, 758, 804, 821, 823, 844, 855], "ζ = 1/2": [39, 52, 53, 86, 86, 98, 105, 105, 112, 115, 115, 116, 120, 129, 131, 139, 140, 142, 143, 165, 168, 172, 174, 185, 195, 196, 199, 214, 215, 221, 222, 222, 239, 260, 260, 266, 271, 280, 290, 295, 315, 325, 334, 350, 354, 362, 364, 370, 398, 406, 432, 434, 443, 452, 458, 458, 472, 491, 513, 519, 635, 651, 672, 691, 729, 754, 766, 810, 820, 824, 846, 855]}, "(0, ζ, 0)": {"ζ = 0": [0, 0, 0, 61, 73, 90, 98, 104, 108, 108, 114, 119, 122, 122, 129, 130, 134, 149, 150, 162, 165, 174, 177, 178, 189, 198, 204, 206, 209, 215, 217, 227, 241, 245, 260, 264, 274, 283, 284, 287, 311, 322, 338, 351, 360, 365, 375, 382, 399, 402, 429, 434, 445, 448, 474, 474, 478, 479, 488, 509, 646, 679, 681, 703, 745, 747, 753, 758, 817, 822, 839, 841], "ζ = 1/4*": [30, 33, 50, 66, 73, 84, 94, 104, 105, 107, 108, 117, 121, 128, 130, 132, 145, 149, 151, 158, 162, 174, 174, 183, 190, 194, 202, 210, 210, 216, 221, 225, 236, 248, 249, 259, 275, 280, 283, 293, 314, 325, 339, 356, 363, 367, 370, 379, 401, 405, 424, 430, 445, 449, 474, 474, 479, 479, 490, 503, 653, 671, 692, 702, 744, 749, 752, 755, 818, 822, 839, 840], "ζ = 1/2": [57, 57, 63, 63, 78, 78, 90, 90, 107, 107, 116, 116, 125, 125, 133, 133, 148, 148, 150, 150, 166, 166, 182, 182, 190, 190, 207, 207, 218, 218, 220, 220, 236, 236, 251, 251, 280, 280, 285, 285, 322, 322, 351, 351, 368, 368, 371, 371, 407, 407, 422, 422, 448, 448, 475, 475, 478, 478, 495, 495, 664, 664, 700, 700, 747, 747, 752, 752, 820, 820, 839, 839]}, "(0, 0, ζ)": {"ζ = 0": [0, 0, 0, 61, 73, 90, 98, 104, 108, 108, 114, 116, 122, 122, 130, 133, 138, 140, 149, 150, 165, 174, 177, 178, 189, 198, 204, 206, 209, 215, 217, 227, 241, 253, 256, 264, 274, 274, 283, 284, 314, 322, 334, 340, 351, 360, 377, 382, 402, 429, 434, 435, 448, 473, 474, 478, 479, 485, 488, 499, 640, 646, 681, 701, 739, 747, 747, 758, 822, 822, 837, 841], "ζ = 1/4*": [26, 31, 53, 58, 81, 89, 93, 100, 103, 108, 117, 119, 123, 126, 127, 131, 138, 138, 146, 155, 159, 170, 175, 177, 195, 199, 202, 203, 209, 215, 217, 225, 242, 251, 258, 266, 274, 276, 282, 284, 317, 323, 331, 336, 353, 359, 378, 381, 408, 429, 431, 433, 452, 467, 476, 477, 480, 483, 491, 498, 642, 646, 683, 697, 742, 746, 747, 755, 821, 822, 839, 841], "ζ = 1/2": [45, 45, 60, 60, 90, 90, 95, 95, 107, 107, 116, 116, 124, 124, 129, 129, 140, 140, 150, 150, 160, 160, 176, 176, 198, 198, 203, 203, 211, 211, 221, 221, 247, 247, 265, 265, 278, 278, 281, 281, 325, 325, 329, 329, 356, 356, 380, 380, 421, 421, 431, 431, 459, 459, 477, 477, 480, 480, 495, 495, 645, 645, 690, 690, 745, 745, 749, 749, 821, 821, 840, 840]}}, "density_of_states": {"bin_width_cm-1": 50, "percent_of_modes": [1, 9, 16, 11, 10, 9, 5, 6, 7, 8, 2, 0, 1, 4, 2, 3, 5, 0]}, "mean_frequency_cm-1": 333, "mean_frequency_by_element_cm-1": {"Ho": 135, "Se": 266, "O": 433, "F": 301}, "debye_temperature_of_the_mean_frequency_K": 639, "widest_gap_cm-1": 106, "branch_groups": [{"branches": 40, "range_cm-1": [0, 296], "kinetic_energy_percent": {"O": 36, "Ho": 29, "Se": 22, "F": 13}}, {"branches": 8, "range_cm-1": [311, 382], "kinetic_energy_percent": {"O": 52, "F": 41}}, {"branches": 12, "range_cm-1": [398, 529], "kinetic_energy_percent": {"O": 60, "F": 29}}, {"branches": 4, "range_cm-1": [635, 703], "kinetic_energy_percent": {"O": 84, "Se": 14}}, {"branches": 8, "range_cm-1": [729, 875], "kinetic_energy_percent": {"O": 86, "Se": 13}}], "zero_point_energy_meV_per_atom": 62.0, "vibrational_free_energy_meV_per_atom": {"50 K": 62, "100 K": 60, "200 K": 48, "298 K": 29, "600 K": -67, "1000 K": -250}, "vibrational_entropy_J_per_K_mol_atoms": {"50 K": 1.8, "100 K": 6.3, "200 K": 15.2, "298 K": 22.4, "600 K": 37.5, "1000 K": 49.7}, "isochoric_heat_capacity_J_per_K_mol_atoms": {"50 K": 3.9, "100 K": 9.5, "200 K": 16.2, "298 K": 19.6, "600 K": 23.2, "1000 K": 24.3}, "isochoric_specific_heat_at_298_K_J_per_g_K": 0.378, "mean_on_site_force_constant_N_per_m": {"Ho": 234, "Se": 548, "O": 227, "F": 118}, "rms_displacement_along_one_axis_at_298_K_Å": {"Ho": 0.072, "Se": 0.074, "O": 0.096, "F": 0.105}, "rms_displacement_along_one_axis_at_0_K_Å": {"Ho": 0.031, "Se": 0.037, "O": 0.06, "F": 0.062}, "rms_displacement_by_axis_at_298_K_Å": {"Ho": {"a": 0.068, "b": 0.074, "c": 0.072}, "Se": {"a": 0.068, "b": 0.074, "c": 0.081}, "O": {"a": 0.081, "b": 0.098, "c": 0.108}, "F": {"a": 0.134, "b": 0.089, "c": 0.081}}}, "ground_state": {"method": "r²SCAN", "program": "our DFT code", "energy_above_hull_meV_per_atom": 0, "magnetic_order_without_4f_moments": "none"}, "notes_on_the_results": {"notes": ["The zone's boundary is listed only where a wave doubles the cell. The softest mode there has 62% of its kinetic energy on Ho, 16% on Se and 12% on O, and moves the atoms mostly along b.", "The remaining notes are on the crystal's structure and ground state.", "Learned potentials relaxed some other structures of this formula and put them higher, and DFT didn't calculate them, so one may still be lower."]}, "run_times": {"this_property": ["Our DFT code, r²SCAN single point, 37 runs (24 atoms, 32 k-points): 24 to 37 s each on 4 vCPUs (AMD EPYC), summing to 20 min.", "Our DFT code, r²SCAN single point, 126 runs (48 atoms, 16 k-points): 16 to 32 s each on 16 vCPUs (AMD EPYC), summing to 47 min.", "Our DFT code, r²SCAN DFPT permittivity and Born charges with their ground state (24 atoms, 36 k-points): 2.7 min on 16 vCPUs (AMD EPYC).", "phonopy, phonon spectrum and thermal properties from given force constants (24 atoms): 8 s on 4 vCPUs (AMD EPYC).", "phonopy, phonon density of states from given force constants (24 atoms): 4 s on 4 vCPUs (AMD EPYC).", "phonopy, phonon dispersion from given force constants (24 atoms): 2 s on 4 vCPUs (AMD EPYC).", "Together these used 15 vCPU-hours."]}}